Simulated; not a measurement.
{"formula": "Y3Zn2Ge4", "space_group": "C2/m", "property": "relaxed structure and formation energy", "method": {"name": "r²SCAN", "program": "dft", "known_error": "On alloys and other crystals with few anions or none in our tests, it missed measured formation enthalpies by 0.05 eV per atom and volumes by 1.5% on average. Its competing phases and elements may have used any of our builds. Put on one zero, their energies agreed within 0.13 meV per atom in nine of ten, but about one magnetic run in fifty ended in another state."}, "notes": ["A learned potential took the relaxation's first steps, and DFT finished it. No distortion of lower symmetry was looked for, except any that an order of spins or orbitals brings, so the crystal may be unstable against one.", "The hull is built from a list of measured and predicted phases of these elements, in the same method. Most of those were relaxed by a learned potential and then loosely by DFT, which in a few left the potential's cell as it was.", "In our tests the cohesive energies of 22 transition metals missed by 0.4 eV per atom on average, and a compound carries its elements' errors in proportion.", "The states at the Fermi level are averaged over about 0.1 eV.", "A label such as Y1 counts that element's sites, in the structure's order.", "The formation energy is relative to hcp Y (ferromagnetic in r²SCAN, unlike the real metal; the moments lower that metal by about 40 meV per Y atom), hcp Zn and diamond Ge.", "Our list of phases has no other structure of this formula, so none was compared."], "values": {"formation_energy_eV_per_atom": -0.677, "energy_above_hull_meV_per_atom": 70, "cohesive_energy_eV_per_atom": 4.1, "band_gap_eV": 0.0, "states_at_fermi_level_per_eV_per_atom": 0.36, "unenhanced_sommerfeld_coefficient_mJ_per_K2_per_mol_of_atoms": 0.86, "density_g_per_cm3": 6.27, "volume_Å3_per_atom": 20.25, "magnetic_order": "none", "dimensions_of_bonding": 3, "is_polar": false, "nearest_neighbours_Å": {"Zn–Ge": 2.45, "Y–Ge": 2.93}, "neighbours": {"Y1": "8 Ge (4 at 3.04, 2 at 3.14 and 2 at 3.44 Å) and 4 Zn at 3.55 Å", "Y2": "7 Ge at 2.93 to 3.17 Å, 4 Zn (2 at 3.06, 1 at 3.29 and 1 at 3.34 Å) and 1 Y at 3.39 Å [1 more Ge at 3.59 Å]", "Zn": "4 Ge (2 at 2.45, 1 at 2.52 and 1 at 2.71 Å), 6 Y at 3.06 to 3.55 Å and 2 Zn at 3.27 Å", "Ge1": "3 Zn (2 at 2.45 and 1 at 2.71 Å), 5 Y (2 at 2.99, 1 at 3.14 and 2 at 3.17 Å) and 1 Ge at 3.09 Å [1 more Y at 3.59 Å]", "Ge2": "1 Zn at 2.52 Å, 2 Ge at 2.58 Å and 6 Y (5 at 2.93 to 3.05 and 1 at 3.44 Å)"}, "lowest_mixture_of_other_formulas": [{"formula": "Y2Ge3", "space_group": "Fmmm", "share_of_atoms": 0.333, "formation_energy_eV_per_atom": -0.826, "structure_is_from": "our own calculations"}, {"formula": "Y4Zn5Ge6", "space_group": "Cmc2_1", "share_of_atoms": 0.333, "formation_energy_eV_per_atom": -0.639, "structure_is_from": "the Materials Project"}, {"formula": "YZnGe", "space_group": "P6_3/mmc", "share_of_atoms": 0.333, "formation_energy_eV_per_atom": -0.776, "structure_is_from": "the Materials Project"}], "energy_above_that_mixture_meV_per_atom": 70}, "structure": {"cell": {"a": 11.176, "b": 4.117, "c": 8.512, "beta": 111.47}, "sites": [["Y", "2a", 0, 0, 0], ["Y", "4i", 0.3781, 0, 0.3094], ["Zn", "4i", 0.3144, 0, 0.6578], ["Ge", "4i", 0.0865, 0, 0.3944], ["Ge", "4i", 0.2877, 0, 0.9396]], "relaxed_in": "r²SCAN", "before_relaxation": {"source": "a calculated one from the Alexandria database", "space_group": "C2/m", "cell": {"a": 11.22, "b": 4.142, "c": 8.6, "beta": 111.72}, "sites": [["Y", "2a", 0, 0, 0], ["Y", "4i", 0.3775, 0, 0.3066], ["Zn", "4i", 0.3159, 0, 0.6561], ["Ge", "4i", 0.0839, 0, 0.4003], ["Ge", "4i", 0.2879, 0, 0.9359]]}}, "notes_on_the_results": {"notes": ["No lower state came from starting with parallel or opposed spins."]}, "run_times": {"relaxation_and_ground_state": ["The learned potential PET-MAD, first guess at the structure, which DFT may not use (9 atoms): 10 s on 4 vCPUs (AMD EPYC).", "r²SCAN single point, 4 runs (9 atoms): from 13 s (200 k-points, light settings) to 18 s (240 k-points, light settings) on 4 vCPUs, summing to 64 s.", "r²SCAN single point, 9 runs: from 9 s (9 atoms, 480 k-points) to 17 s (18 atoms, 120 k-points, spin-polarised, light settings) on 16 vCPUs (AMD EPYC), summing to 1.7 min.", "r²SCAN relaxation (9 atoms, 240 k-points, 7 steps): 13 s on 16 vCPUs (AMD EPYC).", "r²SCAN single point with band energies (9 atoms, 240 k-points, bands at 314 k-points): 17 s on 16 vCPUs (AMD EPYC).", "Together these used 40 vCPU-minutes."]}}